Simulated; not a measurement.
{"material": "amorphous Si₇₈Zr₂₂ oxynitride with 35% N", "nominal_atomic_percent": {"N": 22.05, "O": 40.94, "Si": 28.87, "Zr": 8.14}, "how_its_cells_were_made": "The learned potential PET-MAD-S 1.6 cooled 6 melts of about 100 atoms (starting temperature 3900 to 4400 K) at 85 to 97 K/ps, with its pressure corrected to DFT's, to 45% of their starting temperature, and then to 300 K in a few ps. VASP, in r²SCAN+rVV10 without spin, then relaxed each glass's atoms and volume at 0 K. Springs kept the hot anions from pairing. So fast a quench leaves more disorder than a real glass has, and the composition may really crystallise or unmix.", "cell": "Number 3 of 6. One cell's values scatter about the glass's.", "atoms_in_the_cell": {"N": 22, "O": 41, "Si": 29, "Zr": 8}, "structure": {"method": "A learned potential's quench, last relaxed in r²SCAN+rVV10 by our DFT code.", "cubic_cell_side_angstrom": 10.884, "positions_angstrom": {"N": [[9.14, 10.68, 6.23], [10.46, 1.85, 5.65], [3.57, 1.92, 0.05], [2.15, 6.02, 3.75], [0.3, 10.03, 10.25], [7.81, 0.7, 1.74], [9.71, 8.98, 1.78], [5.45, 8.5, 0.95], [2.21, 8.32, 8.49], [4.55, 6.81, 7.2], [5.01, 8.96, 9.05], [10.32, 7.33, 10.23], [4.29, 6.68, 9.81], [6.63, 2.21, 10.35], [10.37, 7.1, 3.99], [9.38, 4.5, 6.44], [7.39, 8.97, 7.81], [3.34, 10.59, 4.54], [3.37, 10.59, 1.85], [5.24, 2.01, 1.76], [7.06, 6.89, 3.38], [9.85, 8.11, 7.3]], "O": [[1.18, 6.43, 6.05], [1.02, 7.33, 1.74], [3.0, 8.36, 5.68], [3.27, 8.32, 2.62], [5.63, 3.25, 8.05], [2.87, 1.89, 3.06], [6.92, 7.14, 10.25], [6.08, 4.3, 3.06], [1.11, 3.67, 6.88], [10.46, 4.6, 1.28], [1.0, 1.83, 10.3], [7.59, 5.53, 8.13], [3.43, 6.04, 1.36], [8.49, 9.06, 10.48], [4.9, 10.11, 6.77], [7.47, 9.36, 2.99], [2.78, 8.82, 0.08], [10.59, 1.01, 8.29], [8.17, 3.21, 1.34], [2.86, 2.51, 8.38], [9.61, 0.04, 3.65], [0.93, 10.34, 6.56], [5.45, 8.86, 4.63], [8.15, 2.81, 8.19], [2.8, 2.04, 5.75], [8.72, 4.6, 3.41], [2.58, 0.04, 9.25], [2.14, 5.05, 10.21], [0.11, 4.48, 4.57], [6.43, 0.61, 8.24], [6.71, 5.3, 5.46], [4.61, 6.19, 4.21], [3.65, 4.39, 6.57], [8.26, 5.93, 1.17], [4.78, 4.28, 10.83], [9.82, 4.71, 9.16], [9.3, 1.33, 10.51], [7.88, 1.81, 4.65], [8.04, 8.25, 5.33], [5.13, 1.81, 4.51], [1.06, 9.38, 3.37]], "Si": [[10.07, 8.87, 0.02], [5.13, 2.69, 0.21], [8.68, 10.39, 2.45], [6.9, 8.38, 4.17], [8.75, 4.31, 8.0], [10.69, 3.54, 5.91], [2.51, 1.61, 9.68], [0.7, 6.0, 4.5], [5.46, 7.85, 10.26], [0.03, 8.19, 2.79], [2.47, 6.8, 2.36], [6.7, 2.17, 8.64], [4.2, 9.47, 5.49], [10.69, 0.81, 9.88], [3.92, 9.13, 1.2], [8.92, 4.58, 1.79], [8.62, 9.12, 6.66], [2.6, 9.86, 3.21], [10.63, 0.52, 6.77], [6.05, 5.62, 3.92], [3.58, 1.43, 4.48], [7.99, 1.77, 0.49], [3.68, 1.39, 1.7], [9.16, 0.94, 4.95], [1.94, 9.51, 9.74], [5.99, 9.92, 8.0], [3.87, 7.72, 8.47], [3.63, 5.43, 10.73], [2.64, 3.14, 6.92]], "Zr": [[0.97, 8.39, 6.85], [5.7, 5.12, 7.31], [3.27, 6.26, 5.61], [6.58, 2.39, 3.23], [8.78, 5.85, 4.88], [8.57, 7.49, 8.93], [0.19, 5.46, 10.5], [7.54, 7.74, 1.32]]}}, "density": {"method": "The volume that VASP's r²SCAN+rVV10 gave after the learned potential's quench.", "known_error": "It was 4% from the measured density (root mean square) in 45 oxide glasses and dense films.", "g_per_cm3": 3.23}, "thermal_conductivity": {"method": "Calculated by the harmonic theory of Allen and Feldman, in r²SCAN+rVV10 without spin, by our plane-wave PAW DFT code. That relaxed the cell's atoms again at its volume, to 0.003 eV/Å, and found its force constants by perturbation theory, at 500 eV and Γ. They were interpolated to 4×4×4 wavevectors, with the long-ranged forces of the Born charges. A mode's diffusivity sums its couplings to the others by the heat flux, and we gave that sum's delta function a Gaussian's standard deviation of 1.5 meV, which is four spacings of the lower half of the modes. The modes have Bose–Einstein statistics, and the structure is frozen at every temperature. Anharmonicity, the long free paths of sound waves, any electrons' heat and a film's interfaces are left out.", "known_error": "It usually reads low, and it failed its check on films. For about 55 bulk oxide glasses at room temperature, it gave a median 0.8 of the measured value, and 0.65 to 1.1 for eight in ten. About a quarter of those were measured as diffusivities, which we multiplied by our own heat capacities. For 19 oxide and nitride films the median was 0.8 too, but that range was 0.5 to 1.6, and it predicted the changes between one laboratory's films no better than assuming none. In–Zn and In–Ga–Zn oxides read 0.45 to 0.75, and no oxide of Hf or Zr could be checked. Other temperatures are nearly unchecked, and the cold values can be much lower still, as Si₃N₄'s was at 100 K.", "at_300_k_w_per_m_k": 0.916, "along_x_y_and_z_at_300_k_w_per_m_k": [0.878, 0.916, 0.956], "by_temperature_w_per_m_k": {"100 K": 0.432, "150 K": 0.615, "200 K": 0.746, "250 K": 0.843, "300 K": 0.916, "400 K": 1.02, "500 K": 1.08, "600 K": 1.12}}, "dielectric_response": {"method": "Perturbation theory in r²SCAN+rVV10 by our DFT code, on a shifted 2×2×2 mesh, with the ions' part from the harmonic modes at Γ. One soft mode can dominate that part in a cell.", "known_error": "These weren't themselves checked against measurements. In 356 oxide cells both constants were a median 2% above those of a method in VASP, whose static constant erred by about 25% against measured oxides. That one was 1.6 to 1.8 times too high for five of nine films with much La or Zr, and only 0.4 to 0.6 of the four highest measured constants, those of Nb₂O₅, SrTa₂O₆, LaLuO₃ and a bismuth borate.", "electronic_dielectric_constant": 3.35, "static_dielectric_constant": 8.36, "mean_born_charges_e": {"N": -2.36, "O": -2.0, "Si": 3.37, "Zr": 4.54}}, "run_times": ["r²SCAN+rVV10 relaxation, perturbation theory with a field and Allen–Feldman sums in our DFT code (100 atoms): 361 s on 16 vCPUs (AMD EPYC)."]}